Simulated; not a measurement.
{"formula": "NaAg2ICl8", "space_group": "P2/m", "property": "refractive index and optical absorption", "method": {"name": "r²SCAN+rVV10 by independent particles, moved to HSE06's gap, without excitons, local fields, phonons or spin–orbit coupling", "program": "dft", "known_error": "We have no test on magnets, and in our tests on 54 other crystals with direct gaps over 1.2 eV, it missed the refractive index measured below the gap by 3% on average."}, "notes": ["The onsets share the error of HSE06's gap. We have no test on such magnets, and in our tests on 44 magnetic insulators of 3d metals HSE06 missed the measured gap by 0.7 eV on average.", "The remaining notes are on the crystal's structure and ground state.", "Without a U, the gap in r²SCAN+rVV10 of a compound with moments on an open d shell can be several times too narrow.", "r²SCAN+rVV10 can choose the wrong magnetic order, or give one to a crystal that really has none."], "caution": "Some of these results are doubtful; see the notes after them.", "structure": {"cell": {"a": 6.899, "b": 7.367, "c": 6.59, "beta": 105}, "sites": [["Na", "1a", 0, 0, 0], ["Ag", "2l", 0.5, 0.2523, 0.5], ["I", "1b", 0, 0.5, 0], ["Cl", "2m", 0.2735, 0, 0.54], ["Cl", "2n", 0.28, 0.5, 0.5575], ["Cl", "4o", 0.2699, 0.2622, 0.0412]], "relaxed_in": "r²SCAN+rVV10", "starting_structure": "a calculated one from the Alexandria database"}, "values": {"refractive_index_at_long_wavelengths": 2.28, "electronic_permittivity": 5.21, "refractive_index_at_589_nm": 1.6, "refractive_index_at_589_nm_by_polarisation": {"along b": 1.32, "at 7° from c": 1.68, "nearly perpendicular to the bc plane": 1.77}, "birefringence_at_long_wavelengths": 0.963, "birefringence_at_589_nm": 0.451, "abbe_number": null, "onset_of_direct_absorption_at_1_per_μm_eV": 1.63, "onset_above_band_gap_eV": 0.08, "onset_of_direct_absorption_at_10_per_μm_eV": 1.67, "direct_absorption_at_589_nm_per_μm": 1.2, "efficiency_of_an_ideal_solar_cell_0.5_μm_thick_by_direct_absorption_percent": 24.8}, "ground_state": {"method": "r²SCAN+rVV10", "program": "dft", "energy_above_hull_meV_per_atom": 37, "magnetic_order": "antiferromagnetic"}, "notes_on_the_results": {"notes": ["Every transition is moved up by 1.00 eV, which makes the least direct gap 1.55 eV, as in HSE06. That is also its band gap.", "The transition across r²SCAN+rVV10's least direct gap is forbidden or nearly so: its Kane energy 2|p|²/m is under 0.01 eV. The first transition at that point whose mean Kane energy is 1 eV or more lies 2.74 eV higher.", "Some polarisation reaches 1 per μm at 1.61 eV, and at 1.76 eV all of them do, a spread of 0.15 eV. The first polarisation lies along b and the last perpendicular to the ab plane, 90° apart.", "Up to 9 eV, the mean ε₂, smoothed by 0.1 eV, has peaks of 8.9 at 1.7 eV, 3.5 at 3.5 eV, 6.7 at 4.7 eV and 2.9 at 5.9 eV.", "Light of 589 nm lies above the direct gap, so the index there is the real part of a complex one, which we haven't tested and which can change fast with the wavelength. The mean index rises by 1.3206 from 656 to 486 nm, for an Abbe number of 0.5, which doesn't count, since the crystal absorbs at or near those wavelengths.", "Sunlight (AM1.5G) offers 27.4 mA/cm² above the band gap of 1.55 eV, of which a film 500 nm thick on a mirror, with no reflection at its front, absorbs 21.7. With only the radiative loss of a perfect absorber with that gap, a film's efficiency would be 24.8%. That is as uncertain as the absorption near the edge.", "The shift exceeds the gap that it corrects, so the strength of the absorption near the edge is uncertain. Where that absorption is strong, the index is uncertain too, even at long wavelengths. In a magnet one shift for all transitions is crude, and those within an ion's own shell, which colour many such crystals, are missing. Local fields would lower the index and the absorption most for light polarised perpendicular to its layers. In our tests on four layered semiconductors, that index less the one within the layers was 0.2 to 0.6 too high, so a large birefringence may be half the real one, and a small one many times too small or of the wrong sign. If p, d or f levels of I form a band edge, spin–orbit coupling mixes them, which can brighten a weak or forbidden transition, though not one that parity forbids, and can shrink the spread between polarisations.", "The remaining notes are on the crystal's structure and ground state.", "The crystal's relaxation moved far from the starting structure."]}, "run_times": {"this_property": ["HSE06 single point with band energies (24 atoms, 12 k-points, bands at 5 k-points, spin-polarised): 77 s on 32 vCPUs (Intel Xeon).", "r²SCAN+rVV10 single point with independent-particle optics (24 atoms, 72 k-points, 36-point k-mesh for the optics, 236 bands, k·p interpolation between the k-points, spin-polarised): 2.3 min on 16 vCPUs (Intel Xeon).", "r²SCAN+rVV10 single point with independent-particle optics (24 atoms, 72 k-points, 1 k-point for the optics, 37 empty bands, spin-polarised): 97 s on 16 vCPUs (Intel Xeon).", "Together these used 1.7 vCPU-hours."]}}